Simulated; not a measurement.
{"formula": "CoRe2O8", "space_group": "P-3m1", "property": "infrared spectrum", "method": {"name": "r²SCAN+U+rVV10 (U = 2.3 eV on Co), from the harmonic vibrations at Γ and the Born charges, with those charges from Berry phases, and with the electronic permittivity in HSE06", "program": "dft", "known_error": "In our tests of r²SCAN on 200 measured infrared and Raman lines of 41 crystals, half of the frequencies were within 1.6% and nine in ten within 7%, soft ones worst, but no intensity was compared with a measurement; none of those tests was on a magnet."}, "notes": ["In our tests HSE06's electronic permittivity was 5% below the measured one in MnO, and 7 to 25% below PBEsol+U's in four oxides.", "By symmetry, the optical modes are 4A1g + 5Eg, seen in Raman spectra alone; 4A2u + 5Eu, seen in infrared spectra alone; and A1u + A2g, seen in neither.", "Only a few kinds of bond are examined in naming a mode's motion, so it may also stretch others.", "The lines are at their harmonic, transverse frequencies, and a negative one is imaginary. Stability away from Γ wasn't calculated. Intensities are areas, averaged over directions and for a mole of the formula as it's written. A relative one has the largest as 100, and is null where symmetry forbids the line. Brackets give the direction of the field that is absorbed. Only the main shares of the kinetic energy are given.", "The values leave out spin–orbit coupling.", "The remaining notes are on the crystal's structure and ground state.", "In our tests on oxides, the gap in r²SCAN with a U missed measured ones by 0.5 eV on average, and was about as often too wide as too narrow.", "r²SCAN+U+rVV10 can choose the wrong magnetic order, or give one to a crystal that really has none."], "caution": "The crystal's structure or ground state is in some doubt; see the notes after the results.", "structure": {"cell": {"a": 5.749, "c": 5.901}, "sites": [["Co", "1a", 0, 0, 0], ["Re", "2d", "1/3", "2/3", 0.291], ["O", "2d", "1/3", "2/3", 0.581], ["O", "6i", 0.1692, 0.8308, 0.195]], "relaxed_in": "r²SCAN+U+rVV10 (U = 2.3 eV on Co)", "starting_structure": "a calculated one from the Materials Project"}, "values": {"infrared_active_lines": 9, "strongest_line_cm-1": null, "as_calculated_for_the_unstable_structure": {"strongest_line_cm-1": 950, "its_intensity_km_per_mol": 3039, "total_intensity_km_per_mol": 4706, "highest_polar_longitudinal_frequency_cm-1": 1035, "lines": [{"frequency_cm-1": -35, "symmetry": "Eg", "relative_intensity": null, "raman_active": true, "kinetic_energy": "O 80%, Re 20%", "motion": "turns ReO₄ groups"}, {"frequency_cm-1": 63, "symmetry": "A2g", "relative_intensity": null, "raman_active": false, "kinetic_energy": "O 100%", "motion": "turns ReO₄ groups"}, {"frequency_cm-1": 102, "symmetry": "Eg", "relative_intensity": null, "raman_active": true, "kinetic_energy": "Re 57%, O 43%", "motion": "shifts ReO₄ groups"}, {"frequency_cm-1": 115, "symmetry": "A1g", "relative_intensity": null, "raman_active": true, "kinetic_energy": "Re 82%, O 18%", "motion": "shifts ReO₄ groups"}, {"frequency_cm-1": 126, "symmetry": "Eu (⊥ c)", "relative_intensity": 0, "raman_active": false, "kinetic_energy": "O 97%", "motion": "turns ReO₄ groups"}, {"frequency_cm-1": 163, "symmetry": "A1u", "relative_intensity": null, "raman_active": false, "kinetic_energy": "O 100%", "motion": "turns ReO₄ groups"}, {"frequency_cm-1": 206, "symmetry": "A2u (∥ c)", "relative_intensity": 2, "raman_active": false, "kinetic_energy": "Co 86%"}, {"frequency_cm-1": 232, "symmetry": "Eu (⊥ c)", "relative_intensity": 13, "raman_active": false, "kinetic_energy": "Co 83%"}, {"frequency_cm-1": 317, "symmetry": "Eu (⊥ c)", "relative_intensity": 4, "raman_active": false, "kinetic_energy": "O 85%", "motion": "bends ReO₄ groups"}, {"frequency_cm-1": 323, "symmetry": "A2u (∥ c)", "relative_intensity": 4, "raman_active": false, "kinetic_energy": "O 86%", "motion": "bends ReO₄ groups"}, {"frequency_cm-1": 339, "symmetry": "Eg", "relative_intensity": null, "raman_active": true, "kinetic_energy": "O 93%", "motion": "bends ReO₄ groups"}, {"frequency_cm-1": 343, "symmetry": "Eg", "relative_intensity": null, "raman_active": true, "kinetic_energy": "O 95%", "motion": "bends ReO₄ groups"}, {"frequency_cm-1": 343, "symmetry": "Eu (⊥ c)", "relative_intensity": 0, "raman_active": false, "kinetic_energy": "O 92%", "motion": "bends ReO₄ groups"}, {"frequency_cm-1": 345, "symmetry": "A1g", "relative_intensity": null, "raman_active": true, "kinetic_energy": "O 93%", "motion": "bends ReO₄ groups"}, {"frequency_cm-1": 915, "symmetry": "Eg", "relative_intensity": null, "raman_active": true, "kinetic_energy": "O 89%", "motion": "stretches Re–O antisymmetrically"}, {"frequency_cm-1": 950, "symmetry": "Eu (⊥ c)", "relative_intensity": 100, "raman_active": false, "kinetic_energy": "O 90%", "motion": "stretches Re–O antisymmetrically"}, {"frequency_cm-1": 965, "symmetry": "A2u (∥ c)", "relative_intensity": 31, "raman_active": false, "kinetic_energy": "O 89%", "motion": "stretches Re–O antisymmetrically"}, {"frequency_cm-1": 967, "symmetry": "A1g", "relative_intensity": null, "raman_active": true, "kinetic_energy": "O 89%", "motion": "stretches Re–O antisymmetrically"}, {"frequency_cm-1": 1033, "symmetry": "A2u (∥ c)", "relative_intensity": 0, "raman_active": false, "kinetic_energy": "O 100%", "motion": "stretches Re–O symmetrically"}, {"frequency_cm-1": 1040, "symmetry": "A1g", "relative_intensity": null, "raman_active": true, "kinetic_energy": "O 100%", "motion": "stretches Re–O symmetrically"}]}}, "ground_state": {"method": "r²SCAN+U+rVV10", "program": "dft", "energy_above_hull_meV_per_atom": 0, "magnetic_order": "ferromagnetic", "kind_of_order_is_decided_in_this_method": false}, "notes_on_the_results": {"notes": ["No line or strength counts as a value, since the structure is unstable.", "The Born charges, as means over directions and each element's atoms, are 2.95 for Co, 3.57 for Re and −1.26 for O. A line's dipole needn't follow from the mean Born charges, since their principal values run from −2.88 to −0.51 for O.", "An imaginary frequency means that in r²SCAN+U+rVV10 the crystal would distort along that vibration. Moving the atoms along the vibration at 35i cm⁻¹ would lower the space group to C2/m, or further, depending on how its components are combined.", "The remaining notes are on the crystal's structure and ground state.", "The magnetic order is undecided, since the lowest states are too close to rank with confidence.", "The gap depends on the order: in r²SCAN+U+rVV10 and on the same k-points, another state, with opposed spins and no net moment, has a gap that is 0.07 eV wider."]}, "run_times": {"this_property": ["r²SCAN+U+rVV10 finite-difference Γ-point phonons with their ground state (11 atoms, 4×4×4 k-mesh, spin-polarised): 82 s on 16 vCPUs (AMD EPYC).", "r²SCAN+U+rVV10 single point with Berry-phase polarisation, 8 runs (11 atoms, 4×4×4 k-mesh, spin-polarised): 15 to 37 s each on 4 vCPUs (AMD EPYC), summing to 4.1 min.", "r²SCAN+U+rVV10 single point with Berry-phase polarisation, 2 runs (11 atoms, 4×4×4 k-mesh, spin-polarised): 13 s each on 16 vCPUs (AMD EPYC).", "HSE06 single point (11 atoms, 18 k-points, spin-polarised): 31 s on 16 vCPUs (AMD EPYC).", "HSE06 DFPT permittivity and Born charges with their ground state (11 atoms, 18 k-points, further k-points of its own for the field's response, spin-polarised): 1.8 min on 16 vCPUs (AMD EPYC).", "Together these used 82 vCPU-minutes."]}}